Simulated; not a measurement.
{"formula": "In5Al", "space_group": "I4/mcm", "property": "relaxed structure and formation energy", "method": {"name": "r²SCAN", "program": "dft", "known_error": "On alloys and other crystals with few anions or none in our tests, it missed measured formation enthalpies by 0.05 eV per atom and volumes by 1.5% on average. Its competing phases and elements may have used any of our builds. Put on one zero, their energies agreed within 0.13 meV per atom in nine of ten, but about one magnetic run in fifty ended in another state."}, "notes": ["A learned potential took the relaxation's first steps, and DFT finished it. No distortion of lower symmetry was looked for, except any that an order of spins or orbitals brings, so the crystal may be unstable against one.", "The hull is built from a list of measured and predicted phases of these elements, in the same method. Most of those were relaxed by a learned potential and then loosely by DFT, which in a few left the potential's cell as it was.", "The states at the Fermi level are averaged over about 0.1 eV.", "A label such as In1 counts that element's sites, in the structure's order.", "Our list of phases has no other structure of this formula, so none was compared."], "structure": {"cell": {"a": 7.024, "c": 12.415}, "sites": [["In", "4c", 0, 0, 0], ["In", "16l", 0.1528, 0.6528, 0.1377], ["Al", "4a", 0, 0, 0.25]], "relaxed_in": "r²SCAN", "before_relaxation": {"source": "a calculated one from the Alexandria database", "space_group": "I4/mcm", "cell": {"a": 7.126, "c": 12.446}, "sites": [["In", "4c", 0, 0, 0], ["In", "16l", 0.1543, 0.6543, 0.1391], ["Al", "4a", 0, 0, 0.25]]}}, "values": {"formation_energy_eV_per_atom": 0.061, "energy_above_hull_meV_per_atom": 78, "cohesive_energy_eV_per_atom": 2.54, "band_gap_eV": 0.0, "states_at_fermi_level_per_eV_per_atom": 0.44, "unenhanced_sommerfeld_coefficient_mJ_per_K2_per_mol_of_atoms": 1.04, "density_g_per_cm3": 6.52, "volume_Å3_per_atom": 25.52, "magnetic_order": "none", "dimensions_of_bonding": 3, "is_polar": false, "nearest_neighbours_Å": {"In–Al": 3.01}, "neighbours": {"In1": "2 Al at 3.10 Å and 8 In at 3.17 Å", "In2": "2 Al at 3.01 Å and 7 In at 3.03 to 3.52 Å", "Al": "10 In (8 at 3.01 and 2 at 3.10 Å)"}, "lowest_mixture_of_other_formulas": [{"formula": "In", "space_group": "Cmce", "share_of_atoms": 0.833, "formation_energy_eV_per_atom": -0.019, "lies_below_the_elements_reference": true, "structure_is_by_analogy": true}, {"formula": "Al", "share_of_atoms": 0.167}], "energy_above_that_mixture_meV_per_atom": 78}, "notes_on_the_results": {"notes": ["The formation energy is relative to tetragonal In and fcc Al.", "No moments survive from a start with parallel spins."]}, "run_times": {"relaxation_and_ground_state": ["The learned potential PET-MAD, first guess at the structure, which DFT may not use (12 atoms): 14 s on 4 vCPUs (AMD EPYC).", "r²SCAN single point, 4 runs (12 atoms): from 8 s (32 k-points, spin-polarised) to 21 s (288 k-points) on 4 vCPUs (Intel Xeon), summing to 53 s.", "r²SCAN relaxation, 2 runs (12 atoms): 5 s (147 k-points, 5 steps) and 16 s (288 k-points, 8 steps) on 16 vCPUs.", "r²SCAN single point with band energies (12 atoms, 144 k-points, bands at 90 k-points): 14 s on 16 vCPUs (Intel Xeon).", "Together these used 14 vCPU-minutes."]}}